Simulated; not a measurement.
{"formula": "Sr2Au6Al3", "space_group": "R-3c", "property": "Mössbauer parameters", "of": {"nucleus": "197Au"}, "method": {"name": "r²SCAN", "program": "dft", "known_error": "Those of linear gold(I) were 11 to 38% too small, and those of square-planar gold(III) up to 1.9 mm/s off, most of all where the measured one is near zero."}, "notes": ["Spin–orbit coupling is left out, which can move the gradients at and beside Au. In our tests it moved some heavy elements' by next to nothing, and Bi's in Bi₂Se₃ by over half.", "The line was fitted to shifts from −1.47 to +2.45 mm/s, so one outside that range may be further off."], "structure": {"cell": {"a": 8.477, "c": 21.828}, "sites": [["Sr", "12c", 0, 0, 0.089], ["Au", "36f", 0.0213, 0.3748, 0.3482], ["Al", "18e", 0.1925, 0, 0.25]], "relaxed_in": "r²SCAN", "starting_structure": "a guess, made by putting other elements into another crystal's structure, and relaxing or resizing it with learned potentials"}, "values": {"sites": {"Au": {"isomer_shift_mm_per_s": null, "quadrupole_splitting_mm_per_s": 2.51, "Vzz_1e21_V_per_m2": 22.1, "asymmetry": 0.65, "Vzz_axis": "at 67° to its shortest bond (to Al)"}}}, "ground_state": {"method": "r²SCAN", "program": "dft", "energy_above_hull_meV_per_atom": 0, "magnetic_order": "none"}, "notes_on_the_results": {"notes": ["The parameters are for atoms at rest. Velocities are for the γ ray of 77.3 keV. The splitting has the sign of eQVzz, for the ground level's tabulated quadrupole moment Q of +547 mb (Stone, IAEA, INDC(NDS)-0833, 2021).", "At Au the isomer shift comes out as +3.74 mm/s.", "By Löwdin's projections in the DFT code, Au's d orbitals hold 9.66 electrons, and dxy + dx²−y² − (dxz + dyz)/2 − dz² is −0.04, with z along the axis of Vzz. These counts move charge from anions to cations, so they compare only between sites with like neighbours, and to about 0.03 electron. A positive imbalance makes Vzz more positive, but uneven p orbitals, which aren't counted, often outweigh it.", "The isomer shift is against a source in Pt, from the density at the nucleus by a straight line that is fitted to the measured shifts of 12 sites. It misses those by nearly a fifth of their range, so the shift isn't given as a value."]}, "run_times": {"this_property": ["r²SCAN single point with electric field gradients (22 atoms, 432 k-points): 2.3 min on 4 vCPUs (Intel Xeon).", "r²SCAN single point with electric field gradients on a coarser k-mesh as a check (22 atoms, 6×6×6 k-mesh): 40 s on 4 vCPUs (Intel Xeon).", "r²SCAN single point (22 atoms, 6×6×6 k-mesh): 35 s on 16 vCPUs (Intel Xeon).", "Together these used 21 vCPU-minutes."]}}